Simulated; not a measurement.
{"material": "amorphous SiO₂/largely crystalline HfO₂ with an oxide layer of 75% La and 25% Ac", "family": "dipole layers between amorphous silica and largely crystalline hafnia", "design": {"dopant": "Ac", "codopant": "La", "share": 75}, "added_cations_1e14_per_cm2": {"Ac": 1.81, "La": 5.44}, "method": "Learned potentials made this structure. NEP89 quenched the two films, and PET-MAD relaxed them, and then, with every mass set to 25 u, melted the middle of the stack at 5000 K, held it at 3200 K for 4.5 ps, cooled it to 1400 K in 9 ps and then to 100 K, and relaxed it. r²SCAN at 500 eV (PAW, Γ point, dipole correction) then relaxed it for up to 12 steps, towards 0.12 eV/Å. Atoms tagged 0 stayed where the potentials put them, and those tagged 2 moved as one body. The undoped stacks' and crystalline oxides' values were calculated beforehand in the DFT code, with the same PAW files. A threshold shift is the vacuum step of a blank, which is the same stack with a layer of HfO₂, less this stack's.", "check_against_measurements": "This method missed its check: for six elements, differences between mean shifts were 0.32 V off, where 0.25 was allowed and predicting no change gives 0.44. That supports a large change's direction, and not its size. The other quantities are unchecked. No measured shift was compared for Ac.", "limits": "There is no silicon channel, gate metal or fixed charge, and the layer was put at the interface by hand. The potentials have no explicit long-range electrostatics. PET-MAD's energies favour large dipoles more than r²SCAN's do, so it probably exaggerates differences between layers. The slab's free faces can set its gap. The melt's height is fixed by an assumed volume for each oxide, which the added thickness mostly repeats.", "note": "This is one small glass. Its step scatters from glass to glass by 0.6 to 1.2 V, depending on the layer, so only the mean of many is a prediction. A state's shares are as the DFT code divides it among the atoms, and another division would give other shares.", "zero_of_the_shifts": "The blank only adds HfO₂ to HfO₂, which should shift nothing, yet its vacuum step lies 0.26 ± 0.05 V from that of the stack with no layer, for an unknown cause. So the zero of these shifts is unsure by about that much, and those from the blank were mostly more negative than the measured ones.", "threshold_shift_of_all_cells_V": {"mean": -0.598, "standard_error": 0.068, "cells": 128, "mean_from_the_stack_with_no_layer": -0.333}, "r2SCAN": {"vacuum_step_hafnia_less_silica_eV": -0.61, "slab_gap_eV": 4.18, "highest_filled_state_shares": {"O": 0.95, "Si": 0.0, "Hf": 0.05, "La": 0.0, "Ac": 0.0}, "lowest_empty_state_shares": {"O": 0.53, "Si": 0.06, "Hf": 0.13, "La": 0.26, "Ac": 0.02}, "threshold_shift_V": -1.07, "largest_force_left_eV_per_angstrom": 0.097, "dopants": {"Ac": {"effective_coordination_number": 5.45, "oxygen_bond_angstrom": 2.515, "share_of_its_oxygens_on_Si": 0.31, "share_of_its_oxygens_on_Hf": 0.54}, "La": {"effective_coordination_number": 4.78, "oxygen_bond_angstrom": 2.41, "share_of_its_oxygens_on_Si": 0.5, "share_of_its_oxygens_on_Hf": 0.62}}, "Si_O_Si_bridges": 39, "oxygens_on_one_Si": 18, "O_O_bonds": 0}, "structure_from_the_learned_potentials": {"cell_angstrom": [10.5, 10.5, 30.0], "elements": "O O Si O O Si O Si Si O O O Si O O O O O O O O O O Si O O O O O Si Si O Si Si O O O O Si O O O O Si Si O Si Si Si O O Si Si O Si O O O Si O O O Si O Si O O Si O O O Si O O Hf O O O Hf O Hf O O O O O O Hf O O Hf O O O O O Hf O Hf O Hf O Hf O Hf Hf O Hf Hf Hf O Hf O O Hf O O Hf O Hf O Hf O O O O O O O O Hf Hf O Hf O O O O Hf O Hf O O O O La La O La O O La O O Ac La O O O O Ac La O O", "tags": "10111001000001111011110001100110010111100010001010000010110100100001101012122121121112211211112112221122221222212121212211221221111211122221121211111111111111111111", "positions_angstrom": [[9.934, 5.011, 17.022], [4.267, 9.809, 8.906], [1.957, 2.538, 10.636], [5.692, 5.799, 18.898], [2.273, 9.034, 10.504], [1.011, 0.326, 6.859], [6.202, 9.382, 6.986], [7.787, 0.318, 12.127], [4.406, 6.244, 7.328], [1.91, 1.123, 5.758], [3.037, 5.492, 7.718], [6.726, 3.792, 5.298], [10.164, 8.204, 6.746], [1.148, 6.641, 10.119], [3.151, 2.822, 15.376], [2.203, 7.628, 15.096], [7.262, 1.69, 11.444], [7.624, 4.59, 7.716], [1.829, 7.292, 12.568], [0.587, 2.2, 18.724], [1.946, 3.723, 9.49], [2.768, 1.175, 10.177], [8.337, 10.475, 7.976], [10.288, 6.881, 9.288], [7.386, 8.302, 9.025], [3.725, 6.732, 10.802], [6.772, 7.24, 11.447], [5.408, 3.419, 7.58], [9.9, 5.67, 8.282], [3.691, 1.348, 15.747], [6.175, 0.291, 14.799], [10.489, 1.35, 7.564], [3.357, 1.663, 6.284], [2.329, 7.428, 10.951], [8.288, 2.269, 6.645], [2.494, 3.171, 12.057], [0.425, 1.971, 10.945], [6.798, 5.016, 16.583], [7.78, 8.065, 10.563], [9.252, 4.658, 5.794], [2.946, 2.609, 7.565], [0.332, 9.541, 6.133], [3.097, 2.63, 18.911], [2.288, 4.052, 7.894], [7.985, 3.82, 6.326], [8.599, 2.178, 9.28], [7.832, 2.896, 10.496], [4.647, 9.438, 7.365], [2.775, 10.209, 9.462], [0.233, 6.815, 6.111], [1.908, 10.267, 8.083], [6.268, 4.406, 8.569], [8.918, 1.454, 7.883], [4.84, 5.424, 5.962], [10.467, 1.717, 12.487], [10.433, 8.205, 8.36], [4.063, 6.195, 13.73], [6.417, 3.703, 10.006], [7.622, 9.087, 7.64], [9.194, 7.173, 10.49], [4.16, 0.255, 6.512], [5.475, 5.844, 8.536], [2.514, 6.517, 13.947], [4.175, 7.852, 7.118], [10.364, 5.351, 6.75], [8.543, 8.26, 6.587], [1.026, 4.237, 6.892], [5.471, 5.626, 17.245], [8.485, 6.336, 19.717], [4.233, 2.712, 5.368], [8.014, 9.562, 11.161], [5.255, 3.833, 5.983], [4.466, 1.019, 17.1], [6.827, 0.822, 24.642], [4.286, 0.842, 19.162], [6.83, 4.321, 24.651], [1.576, 0.82, 24.642], [9.289, 7.546, 13.922], [2.871, 9.562, 24.273], [0.614, 9.979, 18.848], [6.839, 6.143, 20.553], [9.597, 2.57, 22.882], [5.609, 0.767, 20.961], [1.491, 6.128, 18.629], [3.088, 4.495, 20.657], [9.268, 7.822, 24.694], [6.875, 6.068, 22.69], [7.492, 10.026, 17.262], [0.534, 2.446, 15.906], [6.872, 9.572, 22.684], [1.79, 6.186, 20.609], [0.402, 0.965, 21.076], [3.233, 9.645, 18.742], [8.454, 2.709, 19.337], [6.876, 2.578, 22.688], [0.077, 9.514, 16.126], [1.68, 2.615, 20.523], [1.624, 6.066, 22.69], [2.874, 2.566, 24.276], [6.828, 7.823, 24.643], [9.588, 0.864, 19.559], [8.097, 8.233, 16.827], [8.123, 9.568, 24.268], [4.344, 9.564, 22.882], [0.21, 0.82, 23.168], [8.124, 2.568, 24.272], [5.145, 7.021, 16.555], [8.124, 6.068, 24.275], [2.872, 6.063, 24.277], [0.209, 7.818, 23.169], [4.017, 7.816, 24.7], [6.919, 9.685, 20.527], [4.022, 4.314, 24.702], [0.564, 4.282, 21.02], [5.458, 7.816, 23.172], [2.989, 7.757, 20.629], [4.346, 6.066, 22.889], [1.713, 3.073, 13.982], [1.575, 7.815, 24.645], [0.213, 4.319, 23.172], [5.696, 2.5, 19.074], [1.932, 9.447, 20.454], [9.268, 0.816, 24.693], [9.595, 9.57, 22.876], [8.146, 0.771, 21.008], [4.016, 0.81, 24.695], [1.626, 2.576, 22.689], [8.648, 4.046, 11.166], [9.107, 0.852, 17.475], [6.012, 10.053, 18.686], [4.482, 4.086, 19.349], [5.463, 4.318, 23.176], [6.046, 7.902, 20.975], [0.656, 0.679, 16.98], [2.903, 0.8, 20.682], [4.348, 2.568, 22.888], [1.622, 9.567, 22.686], [9.272, 4.317, 24.696], [5.458, 0.816, 23.17], [4.134, 4.687, 17.409], [6.991, 2.416, 20.61], [1.579, 4.318, 24.65], [4.708, 0.926, 14.524], [9.596, 6.069, 22.886], [5.966, 4.269, 20.985], [7.14, 7.137, 14.99], [9.405, 5.484, 12.736], [7.193, 1.081, 15.774], [1.56, 4.23, 17.242], [5.983, 9.4, 15.648], [1.194, 1.095, 13.358], [0.445, 9.082, 14.021], [0.441, 7.827, 20.914], [10.261, 3.16, 13.232], [5.359, 5.462, 11.912], [8.518, 3.333, 16.978], [1.634, 5.128, 14.219], [9.287, 0.619, 12.703], [6.823, 10.415, 13.349], [8.451, 9.523, 19.205], [9.922, 7.449, 18.246], [3.72, 8.789, 16.704], [2.422, 0.294, 15.856], [7.307, 5.397, 13.516]]}, "structure_after_r2SCAN": {"cell_angstrom": [10.5, 10.5, 30.0], "elements": "O O Si O O Si O Si Si O O O Si O O O O O O O O O O Si O O O O O Si Si O Si Si O O O O Si O O O O Si Si O Si Si Si O O Si Si O Si O O O Si O O O Si O Si O O Si O O O Si O O Hf O O O Hf O Hf O O O O O O Hf O O Hf O O O O O Hf O Hf O Hf O Hf O Hf Hf O Hf Hf Hf O Hf O O Hf O O Hf O Hf O Hf O O O O O O O O Hf Hf O Hf O O O O Hf O Hf O O O O La La O La O O La O O Ac La O O O O Ac La O O", "tags": "10111001000001111011110001100110010111100010001010000010110100100001101012122121121112211211112112221122221222212121212211221221111211122221121211111111111111111111", "positions_angstrom": [[10.599, 5.522, 16.906], [4.267, 9.809, 8.906], [2.059, 2.598, 10.617], [6.362, 6.413, 18.629], [2.266, 9.083, 10.475], [1.011, 0.326, 6.859], [6.202, 9.382, 6.986], [8.061, 0.421, 12.066], [4.406, 6.244, 7.328], [1.91, 1.123, 5.758], [3.037, 5.492, 7.718], [6.726, 3.792, 5.298], [10.164, 8.204, 6.746], [1.137, 6.67, 10.156], [3.65, 3.327, 15.101], [2.511, 7.831, 14.987], [7.453, 1.819, 11.521], [7.624, 4.59, 7.716], [2.002, 7.429, 12.501], [1.287, 2.715, 18.489], [1.955, 3.762, 9.467], [2.827, 1.215, 10.142], [8.337, 10.475, 7.976], [10.288, 6.881, 9.288], [7.386, 8.302, 9.025], [3.792, 6.79, 10.65], [6.819, 7.718, 11.6], [5.408, 3.419, 7.58], [9.9, 5.67, 8.282], [4.328, 1.929, 15.565], [6.617, 0.642, 14.661], [10.489, 1.35, 7.564], [3.357, 1.663, 6.284], [2.403, 7.474, 10.876], [8.288, 2.269, 6.645], [2.687, 3.268, 11.956], [0.537, 2.071, 10.972], [7.447, 5.536, 16.348], [7.873, 8.258, 10.564], [9.252, 4.658, 5.794], [2.946, 2.609, 7.565], [0.332, 9.541, 6.133], [3.769, 3.271, 18.772], [2.288, 4.052, 7.894], [7.985, 3.82, 6.326], [8.599, 2.178, 9.28], [7.931, 2.999, 10.493], [4.647, 9.438, 7.365], [2.79, 10.247, 9.45], [0.233, 6.815, 6.111], [1.908, 10.267, 8.083], [6.268, 4.406, 8.569], [8.918, 1.454, 7.883], [4.84, 5.424, 5.962], [10.654, 1.893, 12.542], [10.433, 8.205, 8.36], [4.274, 6.353, 13.607], [6.468, 3.733, 10.01], [7.622, 9.087, 7.64], [9.171, 7.2, 10.459], [4.16, 0.255, 6.512], [5.475, 5.844, 8.536], [2.746, 6.701, 13.846], [4.175, 7.852, 7.118], [10.364, 5.351, 6.75], [8.543, 8.26, 6.587], [1.026, 4.237, 6.892], [6.114, 6.14, 16.989], [9.146, 6.927, 19.56], [4.233, 2.712, 5.368], [8.32, 9.774, 10.971], [5.255, 3.833, 5.983], [5.159, 1.879, 16.909], [7.571, 1.444, 24.414], [4.979, 1.453, 18.91], [7.574, 4.944, 24.424], [2.32, 1.442, 24.415], [9.652, 7.853, 13.637], [3.615, 10.184, 24.046], [1.276, 10.524, 18.63], [7.481, 6.76, 20.322], [10.341, 3.192, 22.655], [6.323, 1.401, 20.758], [2.265, 6.811, 18.348], [3.837, 5.198, 20.465], [10.013, 8.444, 24.467], [7.619, 6.69, 22.463], [8.08, 10.54, 17.042], [1.074, 2.916, 15.764], [7.616, 10.194, 22.457], [2.532, 6.821, 20.363], [1.094, 1.551, 20.845], [3.901, 10.27, 18.485], [9.171, 3.26, 19.097], [7.62, 3.2, 22.461], [0.831, 9.873, 16.016], [2.353, 3.188, 20.305], [2.368, 6.688, 22.463], [3.618, 3.188, 24.048], [7.572, 8.445, 24.416], [10.26, 1.418, 19.326], [8.657, 8.804, 16.444], [8.867, 10.19, 24.041], [5.088, 10.186, 22.655], [0.954, 1.442, 22.941], [8.868, 3.19, 24.045], [5.671, 7.474, 16.235], [8.868, 6.691, 24.048], [3.617, 6.686, 24.05], [0.953, 8.441, 22.942], [4.761, 8.438, 24.473], [7.597, 10.29, 20.306], [4.766, 4.936, 24.475], [1.29, 4.884, 20.77], [6.202, 8.438, 22.945], [3.729, 8.391, 20.396], [5.09, 6.688, 22.662], [2.009, 3.314, 13.936], [2.32, 8.438, 24.418], [0.957, 4.941, 22.945], [6.408, 3.114, 18.875], [2.634, 10.051, 20.233], [10.012, 1.438, 24.466], [10.339, 10.192, 22.649], [8.852, 1.356, 20.776], [4.76, 1.433, 24.468], [2.37, 3.198, 22.462], [8.741, 4.198, 11.08], [9.738, 1.353, 17.226], [6.667, 10.683, 18.512], [5.181, 4.691, 19.156], [6.207, 4.94, 22.949], [6.72, 8.525, 20.764], [1.291, 1.113, 16.794], [3.611, 1.388, 20.458], [5.093, 3.19, 22.661], [2.366, 10.189, 22.459], [10.016, 4.939, 24.469], [6.202, 1.438, 22.943], [4.798, 5.191, 17.202], [7.705, 3.021, 20.388], [2.323, 4.941, 24.423], [5.306, 1.518, 14.3], [10.34, 6.691, 22.659], [6.682, 4.878, 20.764], [7.509, 7.748, 14.588], [9.707, 5.655, 12.629], [7.836, 1.377, 15.419], [2.232, 4.768, 17.071], [6.247, 9.927, 15.67], [1.403, 1.291, 13.394], [0.816, 9.328, 13.862], [1.18, 8.446, 20.697], [10.451, 3.35, 13.229], [5.617, 5.686, 11.847], [9.17, 3.866, 16.768], [1.835, 5.351, 14.133], [9.524, 0.737, 12.71], [7.132, 10.382, 13.278], [9.096, 10.051, 18.959], [10.541, 7.988, 17.968], [4.035, 9.049, 16.582], [3.125, 0.817, 15.765], [7.655, 5.781, 13.378]]}, "run_times": ["melt and quench of 2 cells with the learned potential PET-MAD, 64 runs (164 atoms): 1,995 to 6,386 s each on 4 vCPUs (AMD EPYC, Intel Xeon).", "r²SCAN relaxation, 128 runs (164 atoms): 280 to 3,078 s each on 16 vCPUs (AMD EPYC, Intel Xeon).", "HSE06 single point, 4 runs (164 atoms): 790 to 1,304 s each on 16 vCPUs (AMD EPYC, Intel Xeon)."]}